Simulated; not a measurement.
{"formula": "V4Ga5Al", "space_group": "P4/m", "property": "magnetic moments under pressure", "method": {"name": "r²SCAN, from cells of slightly less and more volume with the shape and atoms relaxed, at 0 K", "program": "dft", "known_error": "In our tests of r²SCAN on three strongly magnetic metals, the net moment's fall with pressure was within 12% of the measured one in two of them, but three times too small in YFe₂, and in 29 crystals whose d ln m/d ln V was 1 or more, another meta-GGA found no magnetic order in half, and typically differed by a factor of two in the rest."}, "notes": ["r²SCAN can give V, Cr or Mn moments that are too large, or that the real metal lacks, and may then make it far too soft. In one test, on ten metals in which a third or more of the atoms were of those elements and had at least 1 μB, three bulk moduli were 24 to 43% below the measured ones, and the rest within 18%."], "caution": "The crystal's structure or ground state is in some doubt; see the notes after the results.", "structure": {"cell": {"a": 5.972, "c": 4.026}, "sites": [["V", "4j", 0.1993, 0.3771, 0], ["Ga", "1a", 0, 0, 0], ["Ga", "4k", 0.1063, 0.6834, 0.5], ["Al", "1d", 0.5, 0.5, 0.5]], "relaxed_in": "r²SCAN", "starting_structure": "a calculated one from the Open Quantum Materials Database"}, "values": {"log_moment_slope_with_log_volume": 3.4, "hydrostatic_bulk_modulus_GPa": 123}, "ground_state": {"method": "r²SCAN", "program": "dft", "energy_above_hull_meV_per_atom": 64, "magnetic_order": "antiferromagnetic"}, "notes_on_the_results": {"notes": ["With 2% less and more volume (steps of 0.02 in ln V), and the shape and atoms relaxed, in the same magnetic order, the pressure changes by +2.58 and −2.33 GPa, which is a bulk modulus of 123 GPa. Each 1% of volume changes a by 0.34% and c by 0.32%.", "The integral of the spin density's size, which is 0.54 μB per atom, changes by −6.70% when squeezed and by +6.91% when stretched, so d ln m/d ln V is 3.40.", "The remaining notes are on the crystal's structure and ground state.", "Only some starts reach its moments, and DFT often gives such a metal moments that the real one lacks, so this one's may not be real."]}, "run_times": {"this_property": ["r²SCAN relaxation in a fixed cell, 5 runs (20 atoms, 300 k-points, spin-polarised): from 23 s (2 steps) to 55 s (3 steps) on 16 vCPUs, summing to 3.3 min."]}}